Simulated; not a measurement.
{"formula": "HfZrSbAs", "space_group": "P6_3mc", "property": "Mössbauer parameters", "of": {"nucleus": "121Sb"}, "method": {"name": "r²SCAN", "program": "dft", "known_error": "In our tests its isomer shifts missed 16 measured ones by 0.5 mm/s on average, and its quadrupole couplings missed 83 measured ones of various elements, three of them Sb's, by 10% in the median."}, "notes": ["The parameters are for atoms at rest. Velocities are for the γ ray of 37.13 keV. The coupling is eQVzz, for the ground level's tabulated quadrupole moment Q of −543 mb (Stone, IAEA, INDC(NDS)-0833, 2021).", "The isomer shift is against InSb, from the density at the nucleus by a straight line that is fitted to the measured shifts of 16 sites. In our tests that line put InSb itself at +0.47 mm/s, and not at zero. How well it ranks similar crystals hasn't been tested.", "Spin–orbit coupling is left out, which can move the gradients at and beside Hf and Sb. In our tests it moved some heavy elements' by next to nothing, and Bi's in Bi₂Se₃ by over half."], "values": {"sites": {"Sb": {"isomer_shift_mm_per_s": 1.58, "quadrupole_coupling_mm_per_s": 1.44, "Vzz_1e21_V_per_m2": -3.28, "asymmetry": 0, "Vzz_axis": "along c"}}}, "structure": {"cell": {"a": 3.919, "c": 13.254}, "sites": [["Hf", "2b", "1/3", "2/3", 0], ["Zr", "2b", "1/3", "2/3", 0.2849], ["Sb", "2b", "1/3", "2/3", 0.6409], ["As", "2a", 0, 0, 0.3948]], "relaxed_in": "r²SCAN", "starting_structure": "a calculated one from the Open Quantum Materials Database"}, "ground_state": {"method": "r²SCAN", "program": "dft", "energy_above_hull_meV_per_atom": 0, "magnetic_order": "none"}, "notes_on_the_results": {"notes": ["By Löwdin's projections, Sb's valence shell holds 1.52 s and 3.75 p electrons, of which the p orbital along the axis of Vzz holds 1.29 electrons, and the two across it 1.23 each on average. These counts move charge from anions to cations, so they compare only between sites with like neighbours, and to about 0.03 electron. In our tests an imbalance of under 0.2 electron followed the gradient poorly. In a few test crystals an s electron was worth about −19 mm/s of shift, and a p electron +1."]}, "run_times": {"this_property": ["r²SCAN single point with electric field gradients (8 atoms, 3,087 k-points): 23 s on 16 vCPUs (AMD EPYC).", "r²SCAN single point with electric field gradients (8 atoms, 1,280 k-points): 39 s on 4 vCPUs (AMD EPYC).", "r²SCAN single point (8 atoms, 676 k-points): 41 s on 4 vCPUs (AMD EPYC).", "Together these used 11 vCPU-minutes."]}}